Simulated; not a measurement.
{"formula": "Pd2PtP", "space_group": "Pnma", "property": "electric field gradients and quadrupole couplings", "method": {"name": "r²SCAN", "program": "dft", "known_error": "In our tests on 74 crystals, 83 quadrupole couplings of various elements lay typically 10% from the measured ones, and within 25% four times in five, though small ones can be far off."}, "notes": ["The gradients are for atoms at rest. Vzz is the tensor's principal value of largest size.", "Spin–orbit coupling is left out, which can move the gradients at and beside Pt. In our tests it moved some heavy elements' by next to nothing, and Bi's in Bi₂Se₃ by over half."], "caution": "Some of these results are doubtful; see the notes after them.", "structure": {"cell": {"a": 5.77, "b": 7.64, "c": 5.386}, "sites": [["Pd", "8d", 0.176, 0.0651, 0.1746], ["Pt", "4c", 0.0202, 0.25, 0.6321], ["P", "4c", 0.3856, 0.25, 0.4688]], "relaxed_in": "r²SCAN", "starting_structure": "a calculated one from the Alexandria database"}, "values": {"sites": {"Pd": {"Vzz_1e21_V_per_m2": null}, "Pt": {"Vzz_1e21_V_per_m2": null}, "P": {"Vzz_1e21_V_per_m2": 1.69, "asymmetry": 0.87, "Vzz_axis": "along b"}}}, "ground_state": {"method": "r²SCAN", "program": "dft", "energy_above_hull_meV_per_atom": 27, "magnetic_order": "none"}, "notes_on_the_results": {"notes": ["In 10²¹ V/m², Vzz comes out as −6.55 (asymmetry 0.68) at Pd and −14.2 (asymmetry 0.52) at Pt. That isn't given as a value, since it's what is left of large parts that cancel, on which our codes have disagreed.", "By Löwdin's projections, P's p orbital along the axis of Vzz holds 1.18 electrons, and the two across it 1.17 each on average. These counts move charge from anions to cations, so they compare only between sites with like neighbours, and to about 0.03 electron. In our tests an imbalance of under 0.2 electron followed the gradient poorly.", "Where the asymmetry is near 1, Vzz's sign and axis say little."]}, "run_times": {"this_property": ["r²SCAN single point with electric field gradients, 2 runs (16 atoms): 8 s (392 k-points) and 30 s (768 k-points) on 16 vCPUs.", "r²SCAN single point (16 atoms, 392 k-points): 37 s on 16 vCPUs (Intel Xeon).", "Together these used 20 vCPU-minutes."]}}